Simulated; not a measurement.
{"formula": "LuCo2Ge2", "space_group": "I4/mmm", "property": "plasma frequency and Fermi velocity", "method": {"name": "r²SCAN", "program": "The DFT code and BoltzTraP2 26.3.1", "known_error": "In our tests on 28 metals, its plasma frequencies missed the measured ones by 13% in the median and were mostly too high, most of all in the magnets Fe and FeSn, at 1.7 and 2.6 times the measured."}, "notes": ["BoltzTraP2 interpolated the bands from 845 irreducible k-points. The sums over the Fermi surface are at 300 K, without spin–orbit coupling. The plasma frequency is Drude's, unscreened. All electrons are taken to have one mean free path λ, which isn't calculated. Correlations that make electrons heavier are left out.", "These are the figures of the magnetic order that is given, and can change much with that order."], "caution": "The crystal's structure or ground state is in some doubt; see the notes after the results.", "values": {"plasma_frequency_eV": 3.23, "rms_fermi_velocity_1e5_m_per_s": 4.24, "resistivity_times_mean_free_path_1e-16_ohm_m2": 21.0}, "structure": {"cell": {"a": 3.892, "c": 9.997}, "sites": [["Lu", "2a", 0, 0, 0], ["Co", "4d", 0, 0.5, 0.25], ["Ge", "4e", 0, 0, 0.3745]], "relaxed_in": "r²SCAN", "starting_structure": "a calculated one from the Materials Project"}, "ground_state": {"method": "r²SCAN", "program": "dft", "energy_above_hull_meV_per_atom": 0, "magnetic_order": "antiferromagnetic"}, "notes_on_the_results": {"notes": ["On their own k-mesh, these sums have 0.34 states per eV and atom at the Fermi level.", "The resistivity times λ is 20.3 × 10⁻¹⁶ Ω m² in the ab plane and 22.5 along c, with a harmonic mean of 21.0.", "The remaining notes are on the crystal's structure and ground state.", "DFT often gives a metal weak moments that the real one lacks, so this one's may not be real."]}, "run_times": {"this_property": ["r²SCAN single point with band energies, 8 runs (10 atoms, 600 k-points, spin-polarised): from 13 s (bands at 60 k-points) to 32 s (bands at 355 k-points) on 16 vCPUs (AMD EPYC), summing to 3.5 min.", "BoltzTraP2, band interpolation and Boltzmann transport, 4 runs (10 atoms, 14 bands): from 5 s (60 irreducible k-points) to 8 s (845 irreducible k-points) on 4 vCPUs (AMD EPYC), summing to 23 s.", "Together these used 58 vCPU-minutes."]}}